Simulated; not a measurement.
{"series": "The ions of Ni(OH)X, in the gas", "what_changes": "the ligand X", "about": "These values are gathered from the members' own records, and the series may have further members that aren't given here. A pair of members is compared in the methods that have both. The methods disagree on it if two put it in opposite orders, each by more than any stated margin, and it's otherwise too close to tell if one is within that margin. Signs are counted likewise. A percentage is null where the mean size is within the margin. Agreement between methods doesn't show that they're right.", "quantities": [{"quantity": "the vertical ionisation energy, in eV", "methods_and_checks": ["Single points in PySCF, in a triple-zeta basis with diffuse functions (quadruple zeta for CCSD(T)), on ωB97X-D3(BJ) structures, with a shared spin–orbit shift and, unless the value is vertical, zero-point energy. A member may never have been made. The check that follows covers only the members that are marked as within it. On 24 measured vertical ionisation energies of transition metals' compounds (d⁰ and d¹⁰ halides and oxides, metallocenes and two carbonyls), ωB97M-V is off by a mean of 0.22 eV (2.3%), which passes the limit of 5% that was set beforehand, as do its trends."], "members": [{"member": "NiCp(OH) (X = Cp)", "note": "In ωB97M-V, NiCp(OH)⁺ at the neutral's structure is a mixture of spins (⟨S²⟩ is 1.20, against 0.75 for a pure doublet), and no energy is corrected for that.", "ωB97M-V": 8.45, "PBE0-D3(BJ)": 8.34, "r²SCAN-D4": 7.97, "B2GP-PLYP-D3(BJ)": 8.64, "CCSD(T)": 8.36}, {"member": "Ni(MeCp)(OH) (X = MeCp, methylcyclopentadienyl)", "note": "In ωB97M-V, Ni(MeCp)(OH)⁺ at the neutral's structure is a mixture of spins (⟨S²⟩ is 1.23, against 0.75 for a pure doublet), and no energy is corrected for that.", "ωB97M-V": 8.12, "PBE0-D3(BJ)": 8.02, "r²SCAN-D4": 7.67, "B2GP-PLYP-D3(BJ)": 8.3, "CCSD(T)": 8.08}, {"member": "Ni(EtCp)(OH) (X = EtCp, ethylcyclopentadienyl)", "note": "In ωB97M-V, Ni(EtCp)(OH)⁺ at the neutral's structure is a mixture of spins (⟨S²⟩ is 1.21, against 0.75 for a pure doublet), and no energy is corrected for that.", "ωB97M-V": 8.05, "PBE0-D3(BJ)": 7.93, "r²SCAN-D4": 7.58, "B2GP-PLYP-D3(BJ)": 8.22}, {"member": "NiF(OH) (X = F)", "note": "In B2GP-PLYP-D3(BJ), NiF(OH)⁺ at the neutral's structure slid away from the electronic state that it started in.", "ωB97M-V": 11.22, "PBE0-D3(BJ)": 10.98, "r²SCAN-D4": 10.72, "B2GP-PLYP-D3(BJ)": 11.51, "CCSD(T)": 11.38}, {"member": "NiCl(OH) (X = Cl)", "note": "In B2GP-PLYP-D3(BJ), NiCl(OH)⁺ at the neutral's structure slid away from the electronic state that it started in.", "ωB97M-V": 10.99, "PBE0-D3(BJ)": 10.63, "r²SCAN-D4": 10.33, "B2GP-PLYP-D3(BJ)": 11.3, "CCSD(T)": 11.1}, {"member": "Ni(OH)2 (X = OH, hydroxo)", "note": "In B2GP-PLYP-D3(BJ), Ni(OH)2⁺ at the neutral's structure slid away from the electronic state that it started in.", "ωB97M-V": 10.58, "PBE0-D3(BJ)": 10.25, "r²SCAN-D4": 9.98, "B2GP-PLYP-D3(BJ)": 10.9, "CCSD(T)": 10.71}, {"member": "Ni(OH)(acac) (X = acac, acetylacetonato)", "note": "In ωB97M-V, Ni(OH)(acac)⁺ at the neutral's structure is a mixture of spins (⟨S²⟩ is 1.73, against 0.75 for a pure doublet), and no energy is corrected for that. In r²SCAN-D4, Ni(OH)(acac)⁺ at the neutral's structure slid away from the electronic state that it started in.", "ωB97M-V": 8.92, "PBE0-D3(BJ)": 8.82, "r²SCAN-D4": 8.21, "B2GP-PLYP-D3(BJ)": 9.02}, {"member": "Ni(OH)(hfac) (X = hfac, hexafluoroacetylacetonato)", "note": "In ωB97M-V, Ni(OH)(hfac)⁺ at the neutral's structure is a mixture of spins (⟨S²⟩ is 1.72, against 0.75 for a pure doublet), and no energy is corrected for that. In r²SCAN-D4, Ni(OH)(hfac)⁺ at the neutral's structure slid away from the electronic state that it started in.", "ωB97M-V": 10.16, "PBE0-D3(BJ)": 10.04, "r²SCAN-D4": 9.28, "B2GP-PLYP-D3(BJ)": 10.36}, {"member": "Ni(OH)(Me-amd) (X = Me-amd, N,N'-dimethylacetamidinato)", "ωB97M-V": 7.76, "PBE0-D3(BJ)": 7.6, "r²SCAN-D4": 7.43, "B2GP-PLYP-D3(BJ)": 7.88}, {"member": "Ni(OH)(iPr-amd) (X = iPr-amd, N,N'-diisopropylacetamidinato)", "ωB97M-V": 7.57, "PBE0-D3(BJ)": 7.39, "r²SCAN-D4": 7.24, "B2GP-PLYP-D3(BJ)": 7.69}, {"member": "Ni(OH)(dmap) (X = dmap, 1-dimethylamino-2-propoxo)", "note": "In ωB97M-V, Ni(OH)(dmap)⁺ at the neutral's structure is a mixture of spins (⟨S²⟩ is 1.08, against 0.75 for a pure doublet), and no energy is corrected for that. In B2GP-PLYP-D3(BJ), Ni(OH)(dmap)⁺ at the neutral's structure slid away from the electronic state that it started in.", "ωB97M-V": 8.62, "PBE0-D3(BJ)": 8.31, "r²SCAN-D4": 7.76, "B2GP-PLYP-D3(BJ)": 8.99}, {"member": "Ni(OH)(dmamp) (X = dmamp, 1-dimethylamino-2-methyl-2-propoxo)", "note": "In ωB97M-V, Ni(OH)(dmamp)⁺ at the neutral's structure is a mixture of spins (⟨S²⟩ is 1.05, against 0.75 for a pure doublet), and no energy is corrected for that. In B2GP-PLYP-D3(BJ), Ni(OH)(dmamp)⁺ at the neutral's structure slid away from the electronic state that it started in.", "ωB97M-V": 8.58, "PBE0-D3(BJ)": 8.27, "r²SCAN-D4": 7.71, "B2GP-PLYP-D3(BJ)": 8.88}], "agreement": {"margin": 0.05, "all methods": {"on_each_member's_sign": {"agree": 12, "disagree": 0}, "on_each_pair's_order": {"agree": 61, "disagree": 2, "too_close_to_tell": 3}}, "PBE0-D3(BJ) against ωB97M-V": {"on_each_member's_sign": {"agree": 12, "disagree": 0}, "on_each_pair's_order": {"agree": 63, "disagree": 1, "too_close_to_tell": 2}, "mean_difference": -0.203, "mean_absolute_difference_as_percent_of_the_mean_size": 2.2, "mean_absolute_difference_in_changes_between_members_as_percent_of_their_mean_size": 7.8}, "r²SCAN-D4 against ωB97M-V": {"on_each_member's_sign": {"agree": 12, "disagree": 0}, "on_each_pair's_order": {"agree": 62, "disagree": 2, "too_close_to_tell": 2}, "mean_difference": -0.595, "mean_absolute_difference_as_percent_of_the_mean_size": 6.5, "mean_absolute_difference_in_changes_between_members_as_percent_of_their_mean_size": 15.8}, "B2GP-PLYP-D3(BJ) against ωB97M-V": {"on_each_member's_sign": {"agree": 12, "disagree": 0}, "on_each_pair's_order": {"agree": 64, "disagree": 0, "too_close_to_tell": 2}, "mean_difference": 0.223, "mean_absolute_difference_as_percent_of_the_mean_size": 2.4, "mean_absolute_difference_in_changes_between_members_as_percent_of_their_mean_size": 7.2}, "CCSD(T) against ωB97M-V": {"on_each_member's_sign": {"agree": 5, "disagree": 0}, "on_each_pair's_order": {"agree": 10, "disagree": 0}, "mean_difference": 0.054, "mean_absolute_difference_as_percent_of_the_mean_size": 1.1, "mean_absolute_difference_in_changes_between_members_as_percent_of_their_mean_size": 7.7}}}, {"quantity": "the adiabatic ionisation energy, in eV", "methods_and_checks": ["Single points in PySCF, in a triple-zeta basis with diffuse functions (quadruple zeta for CCSD(T)), on ωB97X-D3(BJ) structures, with a shared spin–orbit shift and, unless the value is vertical, zero-point energy. A member may never have been made. Each ion has the lowest form that any start reached. Other isomers weren't searched for, and may lie lower. The check that follows covers only the members that are marked as within it. On 23 measured adiabatic ionisation energies of transition metals' compounds (small oxides, carbonyls, Cp compounds and three monofluorides), ωB97M-V is off by a mean of 0.22 eV (2.9%), which passes the limit of 5% that was set beforehand, as do its trends."], "members": [{"member": "NiCp(OH) (X = Cp)", "note": "In ωB97M-V, NiCp(OH)⁺ is a mixture of spins (⟨S²⟩ is 0.93, against 0.75 for a pure doublet), and no energy is corrected for that.", "ωB97M-V": 8.2, "PBE0-D3(BJ)": 8.09, "r²SCAN-D4": 7.7, "B2GP-PLYP-D3(BJ)": 8.4, "CCSD(T)": 8.03}, {"member": "Ni(MeCp)(OH) (X = MeCp, methylcyclopentadienyl)", "note": "In ωB97M-V, Ni(MeCp)(OH)⁺ is a mixture of spins (⟨S²⟩ is 1.08, against 0.75 for a pure doublet), and no energy is corrected for that.", "ωB97M-V": 7.85, "PBE0-D3(BJ)": 7.74, "r²SCAN-D4": 7.37, "B2GP-PLYP-D3(BJ)": 8.01, "CCSD(T)": 7.75}, {"member": "Ni(EtCp)(OH) (X = EtCp, ethylcyclopentadienyl)", "note": "In ωB97M-V, Ni(EtCp)(OH)⁺ is a mixture of spins (⟨S²⟩ is 1.07, against 0.75 for a pure doublet), and no energy is corrected for that.", "ωB97M-V": 7.8, "PBE0-D3(BJ)": 7.68, "r²SCAN-D4": 7.31, "B2GP-PLYP-D3(BJ)": 7.94}, {"member": "NiF(OH) (X = F)", "ωB97M-V": 11.07, "PBE0-D3(BJ)": 10.81, "r²SCAN-D4": 10.56, "B2GP-PLYP-D3(BJ)": 11.33, "CCSD(T)": 11.19}, {"member": "NiCl(OH) (X = Cl)", "ωB97M-V": 10.92, "PBE0-D3(BJ)": 10.6, "r²SCAN-D4": 10.29, "B2GP-PLYP-D3(BJ)": 11.15, "CCSD(T)": 11.05}, {"member": "Ni(OH)2 (X = OH, hydroxo)", "ωB97M-V": 10.25, "PBE0-D3(BJ)": 9.98, "r²SCAN-D4": 9.71, "B2GP-PLYP-D3(BJ)": 10.73, "CCSD(T)": 10.38}, {"member": "Ni(OH)(acac) (X = acac, acetylacetonato)", "note": "In r²SCAN-D4 the adiabatic ionisation energy is above the vertical one, by up to 0.26 eV in electronic energy, which a method's own lowest structures and states couldn't give. These are single points on ωB97X-D3(BJ)'s, so at least one of the two values is poor there. The quartet of Ni(OH)(acac)⁺ lies too close to its doublet to be sure of its spin. Its own record has more doubts.", "ωB97M-V": 8.49, "PBE0-D3(BJ)": 8.45, "r²SCAN-D4": 8.41, "B2GP-PLYP-D3(BJ)": 8.59}, {"member": "Ni(OH)(hfac) (X = hfac, hexafluoroacetylacetonato)", "note": "In r²SCAN-D4 the adiabatic ionisation energy is above the vertical one, by up to 0.38 eV in electronic energy, which a method's own lowest structures and states couldn't give. These are single points on ωB97X-D3(BJ)'s, so at least one of the two values is poor there. The quartet of Ni(OH)(hfac)⁺ lies too close to its doublet to be sure of its spin. Its own record has more doubts.", "ωB97M-V": 9.72, "PBE0-D3(BJ)": 9.71, "r²SCAN-D4": 9.64, "B2GP-PLYP-D3(BJ)": 9.9}, {"member": "Ni(OH)(Me-amd) (X = Me-amd, N,N'-dimethylacetamidinato)", "note": "The doublet of Ni(OH)(Me-amd)⁺ lies too close to its quartet to be sure of its spin.", "ωB97M-V": 7.5, "PBE0-D3(BJ)": 7.35, "r²SCAN-D4": 7.2, "B2GP-PLYP-D3(BJ)": 7.61}, {"member": "Ni(OH)(iPr-amd) (X = iPr-amd, N,N'-diisopropylacetamidinato)", "note": "The doublet of Ni(OH)(iPr-amd)⁺ lies too close to its quartet to be sure of its spin.", "ωB97M-V": 7.3, "PBE0-D3(BJ)": 7.13, "r²SCAN-D4": 7.0, "B2GP-PLYP-D3(BJ)": 7.39}, {"member": "Ni(OH)(dmap) (X = dmap, 1-dimethylamino-2-propoxo)", "note": "In the reference determinant of B2GP-PLYP-D3(BJ), Ni(OH)(dmap)⁺ is a mixture of spins (⟨S²⟩ is 1.30, against 0.75 for a pure doublet), which makes B2GP-PLYP-D3(BJ) less sure.", "ωB97M-V": 8.12, "PBE0-D3(BJ)": 7.88, "r²SCAN-D4": 7.36, "B2GP-PLYP-D3(BJ)": 8.39}, {"member": "Ni(OH)(dmamp) (X = dmamp, 1-dimethylamino-2-methyl-2-propoxo)", "note": "In the reference determinant of B2GP-PLYP-D3(BJ), Ni(OH)(dmamp)⁺ is a mixture of spins (⟨S²⟩ is 1.35, against 0.75 for a pure doublet), which makes B2GP-PLYP-D3(BJ) less sure.", "ωB97M-V": 8.07, "PBE0-D3(BJ)": 7.82, "r²SCAN-D4": 7.3, "B2GP-PLYP-D3(BJ)": 8.44}], "agreement": {"margin": 0.05, "all methods": {"on_each_member's_sign": {"agree": 12, "disagree": 0}, "on_each_pair's_order": {"agree": 58, "disagree": 1, "too_close_to_tell": 7}}, "PBE0-D3(BJ) against ωB97M-V": {"on_each_member's_sign": {"agree": 12, "disagree": 0}, "on_each_pair's_order": {"agree": 64, "disagree": 0, "too_close_to_tell": 2}, "mean_difference": -0.171, "mean_absolute_difference_as_percent_of_the_mean_size": 1.9, "mean_absolute_difference_in_changes_between_members_as_percent_of_their_mean_size": 7.6}, "r²SCAN-D4 against ωB97M-V": {"on_each_member's_sign": {"agree": 12, "disagree": 0}, "on_each_pair's_order": {"agree": 60, "disagree": 1, "too_close_to_tell": 5}, "mean_difference": -0.453, "mean_absolute_difference_as_percent_of_the_mean_size": 5.2, "mean_absolute_difference_in_changes_between_members_as_percent_of_their_mean_size": 17.3}, "B2GP-PLYP-D3(BJ) against ωB97M-V": {"on_each_member's_sign": {"agree": 12, "disagree": 0}, "on_each_pair's_order": {"agree": 62, "disagree": 0, "too_close_to_tell": 4}, "mean_difference": 0.216, "mean_absolute_difference_as_percent_of_the_mean_size": 2.5, "mean_absolute_difference_in_changes_between_members_as_percent_of_their_mean_size": 8.7}, "CCSD(T) against ωB97M-V": {"on_each_member's_sign": {"agree": 5, "disagree": 0}, "on_each_pair's_order": {"agree": 10, "disagree": 0}, "mean_difference": 0.022, "mean_absolute_difference_as_percent_of_the_mean_size": 1.3, "mean_absolute_difference_in_changes_between_members_as_percent_of_their_mean_size": 9.1}}}, {"quantity": "the adiabatic electron affinity, in eV", "methods_and_checks": ["Single points in PySCF, in a triple-zeta basis with diffuse functions (quadruple zeta for CCSD(T)), on ωB97X-D3(BJ) structures, with a shared spin–orbit shift and, unless the value is vertical, zero-point energy. A member may never have been made. Each ion has the lowest form that any start reached. Other isomers weren't searched for, and may lie lower. The check that follows covers only the members that are marked as within it. On 36 measured adiabatic electron affinities of transition metals' compounds (mostly oxides and carbonyls, with only two halides), ωB97M-V is off by a mean of 0.20 eV (9.8%), which passes the limit of 12% that was set beforehand, as do its trends."], "members": [{"member": "NiCp(OH) (X = Cp)", "note": "The double hybrid lies 0.64 eV outside the other functionals' range for this value. Either side may be wrong, as where one determinant describes a species badly.", "ωB97M-V": 1.06, "PBE0-D3(BJ)": 0.97, "r²SCAN-D4": 0.91, "B2GP-PLYP-D3(BJ)": 1.7, "CCSD(T)": 1.08}, {"member": "Ni(MeCp)(OH) (X = MeCp, methylcyclopentadienyl)", "note": "The double hybrid lies 0.64 eV outside the other functionals' range for this value. Either side may be wrong, as where one determinant describes a species badly.", "ωB97M-V": 1.0, "PBE0-D3(BJ)": 0.9, "r²SCAN-D4": 0.86, "B2GP-PLYP-D3(BJ)": 1.64, "CCSD(T)": 1.05}, {"member": "Ni(EtCp)(OH) (X = EtCp, ethylcyclopentadienyl)", "note": "The double hybrid lies 0.65 eV outside the other functionals' range for this value. Either side may be wrong, as where one determinant describes a species badly.", "ωB97M-V": 1.04, "PBE0-D3(BJ)": 0.95, "r²SCAN-D4": 0.89, "B2GP-PLYP-D3(BJ)": 1.68}, {"member": "NiF(OH) (X = F)", "note": "In the reference determinant of B2GP-PLYP-D3(BJ), NiF(OH)⁻ is a mixture of spins (⟨S²⟩ is 1.20, against 0.75 for a pure doublet), which makes B2GP-PLYP-D3(BJ) less sure.", "ωB97M-V": 1.88, "PBE0-D3(BJ)": 1.8, "r²SCAN-D4": 1.77, "B2GP-PLYP-D3(BJ)": 1.86, "CCSD(T)": 1.98}, {"member": "NiCl(OH) (X = Cl)", "ωB97M-V": 2.25, "PBE0-D3(BJ)": 2.14, "r²SCAN-D4": 2.05, "B2GP-PLYP-D3(BJ)": 2.76, "CCSD(T)": 2.38}, {"member": "Ni(OH)2 (X = OH, hydroxo)", "note": "In the reference determinant of B2GP-PLYP-D3(BJ), Ni(OH)2⁻ is a mixture of spins (⟨S²⟩ is 1.22, against 0.75 for a pure doublet), which makes B2GP-PLYP-D3(BJ) less sure.", "ωB97M-V": 1.62, "PBE0-D3(BJ)": 1.53, "r²SCAN-D4": 1.54, "B2GP-PLYP-D3(BJ)": 1.58, "CCSD(T)": 1.76}, {"member": "Ni(OH)(acac) (X = acac, acetylacetonato)", "note": "In the reference determinant of B2GP-PLYP-D3(BJ), Ni(OH)(acac)⁻ is a mixture of spins (⟨S²⟩ is 1.24, against 0.75 for a pure doublet), which makes B2GP-PLYP-D3(BJ) less sure.", "ωB97M-V": 1.14, "PBE0-D3(BJ)": 1.05, "r²SCAN-D4": 1.1, "B2GP-PLYP-D3(BJ)": 1.0}, {"member": "Ni(OH)(hfac) (X = hfac, hexafluoroacetylacetonato)", "ωB97M-V": 2.07, "PBE0-D3(BJ)": 2.03, "r²SCAN-D4": 2.16, "B2GP-PLYP-D3(BJ)": 2.6}, {"member": "Ni(OH)(Me-amd) (X = Me-amd, N,N'-dimethylacetamidinato)", "note": "The double hybrid lies 0.67 eV outside the other functionals' range for this value. Either side may be wrong, as where one determinant describes a species badly. In the reference determinant of B2GP-PLYP-D3(BJ), Ni(OH)(Me-amd)⁻ is a mixture of spins (⟨S²⟩ is 1.56, against 0.75 for a pure doublet), which makes B2GP-PLYP-D3(BJ) less sure. Its own record has more doubts.", "ωB97M-V": 0.87, "PBE0-D3(BJ)": 0.78, "r²SCAN-D4": 0.78, "B2GP-PLYP-D3(BJ)": 0.11}, {"member": "Ni(OH)(iPr-amd) (X = iPr-amd, N,N'-diisopropylacetamidinato)", "ωB97M-V": 0.96, "PBE0-D3(BJ)": 0.85, "r²SCAN-D4": 0.86, "B2GP-PLYP-D3(BJ)": 1.4}, {"member": "Ni(OH)(dmap) (X = dmap, 1-dimethylamino-2-propoxo)", "note": "In the reference determinant of B2GP-PLYP-D3(BJ), Ni(OH)(dmap)⁻ is a mixture of spins (⟨S²⟩ is 1.51, against 0.75 for a pure doublet), which makes B2GP-PLYP-D3(BJ) less sure. In B2GP-PLYP-D3(BJ), Ni(OH)(dmap)⁻ slid away from the electronic state that it started in.", "ωB97M-V": 0.59, "PBE0-D3(BJ)": 0.47, "r²SCAN-D4": 0.45, "B2GP-PLYP-D3(BJ)": -0.08}, {"member": "Ni(OH)(dmamp) (X = dmamp, 1-dimethylamino-2-methyl-2-propoxo)", "note": "In the reference determinant of B2GP-PLYP-D3(BJ), Ni(OH)(dmamp)⁻ is a mixture of spins (⟨S²⟩ is 1.50, against 0.75 for a pure doublet), which makes B2GP-PLYP-D3(BJ) less sure. In B2GP-PLYP-D3(BJ), Ni(OH)(dmamp)⁻ slid away from the electronic state that it started in.", "ωB97M-V": 0.62, "PBE0-D3(BJ)": 0.48, "r²SCAN-D4": 0.47, "B2GP-PLYP-D3(BJ)": -0.06}], "agreement": {"margin": 0.05, "all methods": {"on_each_member's_sign": {"agree": 10, "disagree": 2}, "on_each_pair's_order": {"agree": 51, "disagree": 8, "too_close_to_tell": 7}}, "PBE0-D3(BJ) against ωB97M-V": {"on_each_member's_sign": {"agree": 12, "disagree": 0}, "on_each_pair's_order": {"agree": 62, "disagree": 0, "too_close_to_tell": 4}, "mean_difference": -0.0958, "mean_absolute_difference_as_percent_of_the_mean_size": 7.6, "mean_absolute_difference_in_changes_between_members_as_percent_of_their_mean_size": 4.1}, "r²SCAN-D4 against ωB97M-V": {"on_each_member's_sign": {"agree": 12, "disagree": 0}, "on_each_pair's_order": {"agree": 58, "disagree": 1, "too_close_to_tell": 7}, "mean_difference": -0.105, "mean_absolute_difference_as_percent_of_the_mean_size": 9.5, "mean_absolute_difference_in_changes_between_members_as_percent_of_their_mean_size": 12.2}, "B2GP-PLYP-D3(BJ) against ωB97M-V": {"on_each_member's_sign": {"agree": 10, "disagree": 2}, "on_each_pair's_order": {"agree": 55, "disagree": 7, "too_close_to_tell": 4}, "mean_difference": 0.0908, "mean_absolute_difference_as_percent_of_the_mean_size": 37.8, "mean_absolute_difference_in_changes_between_members_as_percent_of_their_mean_size": 99.5}, "CCSD(T) against ωB97M-V": {"on_each_member's_sign": {"agree": 5, "disagree": 0}, "on_each_pair's_order": {"agree": 9, "disagree": 0, "too_close_to_tell": 1}, "mean_difference": 0.088, "mean_absolute_difference_as_percent_of_the_mean_size": 5.6, "mean_absolute_difference_in_changes_between_members_as_percent_of_their_mean_size": 9.6}}}, {"quantity": "the peak of the total cross section for ionisation by electrons, in Å²", "methods_and_checks": ["The binary-encounter-Bethe (BEB) model, on PySCF's Hartree–Fock orbitals with its threshold moved to DFT's ionisation energy, or on G₀W₀'s levels from ωB97X-D3(BJ). Both have core potentials beyond Ne. On 1 measured peak cross section of a transition metal's compound, BEB on Hartree–Fock's levels is off by 0.30 Å² (2.0%), but that is too few to judge."], "members": [{"member": "NiCp(OH) (X = Cp)", "BEB on Hartree–Fock's levels": 14.4, "BEB on G₀W₀'s levels": 16.9}, {"member": "Ni(MeCp)(OH) (X = MeCp, methylcyclopentadienyl)", "BEB on Hartree–Fock's levels": 16.7, "BEB on G₀W₀'s levels": 19.7}, {"member": "Ni(EtCp)(OH) (X = EtCp, ethylcyclopentadienyl)", "BEB on Hartree–Fock's levels": 19.2, "BEB on G₀W₀'s levels": 22.3}, {"member": "NiF(OH) (X = F)", "note": "Hartree–Fock's electronic state is only partly like DFT's, so the sum on its levels is rougher than usual.", "BEB on Hartree–Fock's levels": 5.54, "BEB on G₀W₀'s levels": 6.6}, {"member": "NiCl(OH) (X = Cl)", "BEB on Hartree–Fock's levels": 7.57, "BEB on G₀W₀'s levels": 8.37}, {"member": "Ni(OH)2 (X = OH, hydroxo)", "BEB on Hartree–Fock's levels": 6.48, "BEB on G₀W₀'s levels": 7.74}, {"member": "Ni(OH)(acac) (X = acac, acetylacetonato)", "BEB on Hartree–Fock's levels": 17.1, "BEB on G₀W₀'s levels": 20.4}, {"member": "Ni(OH)(hfac) (X = hfac, hexafluoroacetylacetonato)", "BEB on Hartree–Fock's levels": 18.6, "BEB on G₀W₀'s levels": 22.9}, {"member": "Ni(OH)(Me-amd) (X = Me-amd, N,N'-dimethylacetamidinato)", "BEB on Hartree–Fock's levels": 17.9, "BEB on G₀W₀'s levels": 20.7}, {"member": "Ni(OH)(iPr-amd) (X = iPr-amd, N,N'-diisopropylacetamidinato)", "BEB on Hartree–Fock's levels": 27.5, "BEB on G₀W₀'s levels": 31.5}, {"member": "Ni(OH)(dmap) (X = dmap, 1-dimethylamino-2-propoxo)", "BEB on Hartree–Fock's levels": 19.7, "BEB on G₀W₀'s levels": 23.5}, {"member": "Ni(OH)(dmamp) (X = dmamp, 1-dimethylamino-2-methyl-2-propoxo)", "BEB on Hartree–Fock's levels": 22.2, "BEB on G₀W₀'s levels": 26.2}], "agreement": {"BEB on G₀W₀'s levels against BEB on Hartree–Fock's levels": {"on_each_member's_sign": {"agree": 12, "disagree": 0}, "on_each_pair's_order": {"agree": 65, "disagree": 1}, "mean_difference": 2.83, "mean_absolute_difference_as_percent_of_the_mean_size": 17.6, "mean_absolute_difference_in_changes_between_members_as_percent_of_their_mean_size": 18.5}}}, {"quantity": "the mean static electronic polarisability, in Å³", "methods_and_checks": ["ωB97M-V without its VV10 term, in PySCF, with all electrons in x2c-TZVPPall and diffuse functions. The polarisability is the electronic part alone, from the dipole in small static fields. The check that follows covers only the members that are marked as within it. On 16 measured polarisabilities (of hydrides, halides, three metallocenes and OsO4), ωB97M-V is off by a mean of 0.31 Å³ (3.6%), which passes the limit of 6% that was set beforehand, as do its trends."], "members": [{"member": "NiCp(OH) (X = Cp)", "ωB97M-V": 12.1}, {"member": "Ni(MeCp)(OH) (X = MeCp, methylcyclopentadienyl)", "ωB97M-V": 14.0}, {"member": "Ni(EtCp)(OH) (X = EtCp, ethylcyclopentadienyl)", "ωB97M-V": 15.7}, {"member": "NiF(OH) (X = F)", "ωB97M-V": 4.35}, {"member": "NiCl(OH) (X = Cl)", "ωB97M-V": 6.79}, {"member": "Ni(OH)2 (X = OH, hydroxo)", "ωB97M-V": 5.28}, {"member": "Ni(OH)(acac) (X = acac, acetylacetonato)", "ωB97M-V": 15.1}, {"member": "Ni(OH)(hfac) (X = hfac, hexafluoroacetylacetonato)", "ωB97M-V": 15.5}, {"member": "Ni(OH)(Me-amd) (X = Me-amd, N,N'-dimethylacetamidinato)", "ωB97M-V": 14.6}, {"member": "Ni(OH)(iPr-amd) (X = iPr-amd, N,N'-diisopropylacetamidinato)", "ωB97M-V": 21.9}, {"member": "Ni(OH)(dmap) (X = dmap, 1-dimethylamino-2-propoxo)", "ωB97M-V": 15.5}, {"member": "Ni(OH)(dmamp) (X = dmamp, 1-dimethylamino-2-methyl-2-propoxo)", "ωB97M-V": 17.2}]}]}